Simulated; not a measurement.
{"formula": "Zr3CoB7", "space_group": "Cmcm", "property": "electric field gradients and quadrupole couplings", "method": {"name": "r²SCAN", "program": "dft", "known_error": "In our tests on 74 crystals, 83 quadrupole couplings of various elements lay typically 10% from the measured ones, and within 25% four times in five, though small ones can be far off."}, "notes": ["The gradients are for atoms at rest. Vzz is the tensor's principal value of largest size. A coupling is the size of eQVzz/h, for the isotope's tabulated quadrupole moment Q (Stone, IAEA, INDC(NDS)-0833, 2021). A site's number counts its element's sites in the structure's order.", "The remaining notes are on the crystal's structure and ground state.", "r²SCAN puts the magnetic metals Cr, Fe and Co too low in energy beside many of their compounds, so one that has been made can seem unstable, most of all where that element is among its competing phases."], "caution": "Some of these results are doubtful; see the notes after them.", "values": {"sites": {"Zr1": {"Vzz_1e21_V_per_m2": 3.08, "asymmetry": 0.82, "isotope": "91Zr", "quadrupole_coupling_size_MHz": 13.1, "highest_NQR_line_MHz": 3.57}, "Zr2": {"Vzz_1e21_V_per_m2": -2.26, "asymmetry": 0.43, "isotope": "91Zr", "quadrupole_coupling_size_MHz": 9.62, "highest_NQR_line_MHz": 2.79}, "Co": {"Vzz_1e21_V_per_m2": 4.61, "asymmetry": 0.53, "isotope": "59Co", "quadrupole_coupling_size_MHz": 46.9, "highest_NQR_line_MHz": 9.75}, "B1": {"Vzz_1e21_V_per_m2": -0.78, "asymmetry": 0.4, "Vzz_axis": "along c", "isotope": "11B", "quadrupole_coupling_size_MHz": 0.768, "highest_NQR_line_MHz": 0.394}, "B2": {"Vzz_1e21_V_per_m2": 0.27, "asymmetry": 0.99, "isotope": "11B", "quadrupole_coupling_size_MHz": 0.267, "highest_NQR_line_MHz": 0.154}, "B3": {"Vzz_1e21_V_per_m2": 0.44, "asymmetry": 0.17, "Vzz_axis": "along a", "isotope": "11B", "quadrupole_coupling_size_MHz": 0.436, "highest_NQR_line_MHz": 0.219}, "B4": {"Vzz_1e21_V_per_m2": 0.28, "asymmetry": 0.67, "Vzz_axis": "along a", "isotope": "11B", "quadrupole_coupling_size_MHz": 0.278, "highest_NQR_line_MHz": 0.149}}}, "structure": {"cell": {"a": 3.268, "b": 14.856, "c": 9.012}, "sites": [["Zr", "4c", 0, 0.2464, 0.25], ["Zr", "8f", 0, 0.1059, 0.5551], ["Co", "4c", 0, 0.0509, 0.25], ["B", "4c", 0, 0.4454, 0.25], ["B", "8f", 0, 0.2738, 0.5328], ["B", "8f", 0, 0.3687, 0.6516], ["B", "8f", 0, 0.4829, 0.5933]], "relaxed_in": "r²SCAN", "starting_structure": "a calculated one from the Alexandria database"}, "ground_state": {"method": "r²SCAN", "program": "dft", "energy_above_hull_meV_per_atom": 84, "magnetic_order": "none"}, "notes_on_the_results": {"notes": ["By Löwdin's projections, B1's p orbital along the axis of Vzz holds 0.89 electrons, and the two across it 0.88 each on average; B3's p orbital along the axis of Vzz holds 0.90 electrons, and the two across it 0.87 each on average; B4's p orbital along the axis of Vzz holds 0.92 electrons, and the two across it 0.86 each on average. These counts move charge from anions to cations, so they compare only between sites with like neighbours, and to about 0.03 electron. In our tests an imbalance of under 0.2 electron followed the gradient poorly.", "At Zr1, Zr2 and Co, a coarser mesh of k-points may change the gradient by up to a quarter, or by 0.04 × 10²¹ V/m² where it is small.", "Where the asymmetry is near 1, Vzz's sign and axis say little."]}, "run_times": {"this_property": ["r²SCAN single point with electric field gradients, 2 runs (22 atoms): 8 s (450 k-points) and 29 s (900 k-points) on 16 vCPUs.", "r²SCAN single point (22 atoms, 450 k-points): 24 s on 16 vCPUs (Intel Xeon).", "Together these used 16 vCPU-minutes."]}}